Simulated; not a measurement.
{"formula": "CaMg2Ag2", "space_group": "I4/mmm", "property": "Bader charges", "method": {"name": "r²SCAN, with Bader's analysis of the density", "program": "our DFT code", "known_error": "In our tests on over 100 crystals, our DFT code's and VASP's mean charges of an element differed by 0.01 e in the median, and by about 0.3 e at most, in perchlorates, where our DFT code's match a calculation with all the electrons."}, "notes": ["A Bader charge is not an oxidation state: in a salt it's usually smaller, and in an alloy it also counts how the atoms share the space.", "Our own script averages the atoms' charges, and gives any maximum of the density on a bond between two like atoms of a non-metal or metalloid to those atoms.", "Electrons between the atoms, as in an electride, count as an atom's unless the density has a maximum there."], "values": {"mean_charges_e": {"Ca": 1.42, "Mg": 1.34, "Ag": -2.05}, "mean_basin_volumes_Å3": {"Ca": 16.1, "Mg": 9.0, "Ag": 41.1}}, "structure": {"cell": {"a": 4.307, "c": 12.537}, "sites": [["Ca", "2a", 0, 0, 0], ["Mg", "4d", 0, 0.5, 0.25], ["Ag", "4e", 0, 0, 0.3919]], "relaxed_in": "r²SCAN", "starting_structure": "a calculated one from the Alexandria database"}, "ground_state": {"method": "r²SCAN", "program": "our DFT code", "energy_above_hull_meV_per_atom": 45, "magnetic_order": "none"}, "run_times": {"this_property": ["Our DFT code, r²SCAN single point with Bader charges (5 atoms, 800 k-points): 14 s on 4 vCPUs (AMD EPYC)."]}}